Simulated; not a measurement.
{"formula": "Mg2PtIn", "space_group": "P4/mmm", "property": "optical response and colour of a metal", "method": {"name": "r²SCAN", "program": "dft", "known_error": "In our tests on 21 metals, its reflectance near 633 nm missed the measured one by 4 percentage points in the median, but by 19 to 28 in copper, TiN and AuAl₂, and in an earlier test by 38 in VN."}, "notes": ["The spectrum is that of independent particles, without local fields or spin–orbit coupling. The free electrons' damping isn't calculated, but taken as 0.1 eV. The transitions between bands are smeared by 0.1 eV, and their lifetimes, which would smooth peaks and dips, are left out.", "A reflectance is a flat surface's at normal incidence, and the colour is that of its mirror reflection in daylight. They and ε are means over polarisations. The film is free-standing and has that mean ε, and the sunlight is AM1.5G. The sphere is far smaller than the wavelength, and a value for a range is a mean over photon energy. The dip is the lowest clear local minimum from 390 to 750 nm, and its place is only rough.", "The lowest plasmon is taken as the first energy at which ε₁ rises through zero with an ε₂ under 2, or under 5 if that zero is sharp. The strongest peak of energy loss can lie far higher. Over 8 eV ε₁ often grazes zero, so the plasmon can be many eV wide, and another zero could have counted. Its energy hasn't been tested against measurement."], "values": {"unscreened_plasma_energy_of_free_electrons_eV": 7.23, "least_unscreened_plasma_energy_over_polarisations_eV": 7.03, "polarisation_of_plasmon_and_onset": "none, as they are those of the mean ε", "lowest_plasmon_eV": 11.85, "interband_onset_eV": null, "reflectance_percent": {"450 nm": 65, "550 nm": 75, "633 nm": 80, "650 nm": 80}, "permittivity_at_633_nm": {"ε1": -21, "ε2": 15}, "dip_in_reflectance": {"wavelength_nm": 460, "reflectance_percent": 65}, "interband_ε2": {"0.5 eV": 43, "0.75 eV": 73, "1 eV": 60, "1.25 eV": 37, "1.5 eV": 23, "2 eV": 13, "3 eV": 11, "5 eV": 3.7}, "plasmonic_quality_−ε1/ε2_at_633_nm": 1.5, "colour_CIELAB": {"L*": 89, "a*": 2, "b*": 7, "C*": 7}, "sunlight_absorbed_by_an_opaque_piece_percent": 21, "daylight_through_a_10_nm_film_percent": 26, "width_of_hyperbolic_range_eV": 0.0, "absorption_of_a_small_sphere_in_water_um2_per_um3": {"400 to 700 nm": 14, "700 to 1350 nm": 2.2}, "mean_interband_ε2_from_800_to_2500_nm": 49}, "structure": {"cell": {"a": 3.085, "c": 7.939}, "sites": [["Mg", "2g", 0, 0, 0.2052], ["Pt", "1c", 0.5, 0.5, 0], ["In", "1d", 0.5, 0.5, 0.5]], "relaxed_in": "r²SCAN", "starting_structure": "a calculated one from the Alexandria database"}, "ground_state": {"method": "r²SCAN", "program": "dft", "energy_above_hull_meV_per_atom": 80, "magnetic_order": "none"}, "notes_on_the_results": {"notes": ["The free electrons' plasma energy is 7.23 eV (7.3 across c and 7.0 along c). With the transitions between bands, the lowest plasmon lies at 11.85 eV, where the mean ε₁ rises through zero and ε₂, with the free electrons' part, is 1.0.", "Up to 8 eV, the mean ε₂ of the transitions between bands has a local peak of 75 at 0.8 eV. It is already over 1 at 0.3 eV, the lowest energy that is looked at, so no onset is given. A clear window, in which it stays under 1 just above the plasmon, is looked for only where the plasmon lies under 5 eV.", "At 633 nm, depending on the polarisation, it reflects 79% across c and 82% along c, a contrast of 4 points by the unrounded values.", "The absorption of a small sphere of it in water has no strong, clear peak between 0.5 and 5 eV, but rises to 142 μm² per μm³ by 5 eV. The sphere's plasmon needs ε₁ near −3.5 and a small ε₂.", "The remaining notes are on the crystal's structure and ground state.", "The crystal lies 80 meV per atom above another structure of this formula, one from our own calculations in space group P3m1."]}, "run_times": {"this_property": ["r²SCAN single point with independent-particle optics (4 atoms, 768 k-points, 192-point k-mesh for the optics, 54 bands, k·p interpolation between the k-points): 36 s on 4 vCPUs (Intel Xeon)."]}}